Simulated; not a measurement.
{"formula": "SrZr6O2F22", "space_group": "P6_3mc", "property": "band gap", "method": {"name": "HSE06, without phonons or spin–orbit coupling, but for the values that name the coupling", "program": "dft"}, "values": {"band_gap_eV": 6.78, "gap_type": "direct", "valence_top_at": "H", "conduction_bottom_at": "H", "least_direct_gap_eV": 6.78, "band_gap_with_spin_orbit_eV": 6.77}, "structure": {"cell": {"a": 7.51, "c": 15.03}, "sites": [["Sr", "2b", "1/3", "2/3", 0.0069], ["Zr", "6c", 0.1731, 0.8269, 0.3751], ["Zr", "6c", 0.1791, 0.8209, 0.652], ["O", "2b", "1/3", "2/3", 0.3535], ["O", "2b", "1/3", "2/3", 0.6772], ["F", "2a", 0, 0, 0.3074], ["F", "6c", 0.1135, 0.8865, 0.118], ["F", "6c", 0.1244, 0.8756, 0.9275], ["F", "6c", 0.1971, 0.8029, 0.5148], ["F", "6c", 0.4918, 0.5082, 0.1143], ["F", "6c", 0.493, 0.507, 0.9114], ["F", "12d", 0.0019, 0.331, 0.7635]], "relaxed_in": "r²SCAN", "starting_structure": "a guess, made by putting other elements into another crystal's structure, and relaxing or resizing it with learned potentials"}, "ground_state": {"method": "r²SCAN", "program": "dft", "energy_above_hull_meV_per_atom": 0, "band_gap_eV": 5.5, "magnetic_order": "none"}, "notes_on_the_results": {"notes": ["The gap with spin–orbit coupling is HSE06's, less the 0.01 eV that the coupling takes from the gap in r²SCAN on this structure."], "on_the_method": {"known_error": "In our tests on 19 crystals other than halides to which it gave over 6 eV, HSE06 missed the measured gap, mostly an edge of absorption, by 0.65 eV on average, and was usually too narrow."}}, "run_times": {"this_property": ["HSE06 single point with band energies (62 atoms, 18 k-points, bands at 2 k-points): 78 s on 32 vCPUs (AMD EPYC).", "r²SCAN+SOC single point with band energies (62 atoms, 18 k-points, with a search for the band edges over many further k-points): 5.3 min on 16 vCPUs (AMD EPYC).", "Together these used 2.1 vCPU-hours.", "Of these, the runs added for a study of the band edges with spin–orbit coupling (methods run: r²SCAN+SOC) used 84 vCPU-minutes.", "A calculation may also rest on runs that weren't added for it."]}}